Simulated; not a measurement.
{"formula": "Y10Sb3Te3", "space_group": "P-62m", "property": "relaxed structure and formation energy", "method": {"name": "r²SCAN+rVV10", "program": "dft", "known_error": "On compounds with a large volume per atom in our tests, it missed measured formation enthalpies by 0.06 eV per atom and volumes by 1.7% on average. Its competing phases and elements may have used any of our builds. Put on one zero, their energies agreed within 0.13 meV per atom in nine of ten, but about one magnetic run in fifty ended in another state."}, "notes": ["A learned potential took the relaxation's first steps, and DFT finished it. No distortion of lower symmetry was looked for, except any that an order of spins or orbitals brings, so the crystal may be unstable against one.", "The values with spin–orbit coupling rest on a further run, with no atom moved and the spins started along c. All the others leave it out.", "The hull is built from a list of measured and predicted phases of these elements, in the same method. Most of those were relaxed by a learned potential and then loosely by DFT, which in a few left the potential's cell as it was.", "In our tests the cohesive energies of 22 transition metals missed by 0.4 eV per atom on average, and a compound carries its elements' errors in proportion.", "The states at the Fermi level are averaged over about 0.1 eV.", "A label such as Y1 counts that element's sites, in the structure's order.", "The formation energy is relative to hcp Y (ferromagnetic in r²SCAN+rVV10, unlike the real metal; the moments lower that metal by about 40 meV per Y atom), rhombohedral Sb and trigonal Te.", "Our list of phases has no other structure of this formula, so none was compared."], "caution": "Some of these results are doubtful; see the notes after them.", "structure": {"cell": {"a": 8.997, "c": 6.191}, "sites": [["Y", "3f", 0.252, 0, 0], ["Y", "3g", 0.7473, 0, 0.5], ["Y", "4h", "1/3", "2/3", 0.2491], ["Sb", "3f", 0.6144, 0, 0], ["Te", "3g", 0.3843, 0, 0.5]], "relaxed_in": "r²SCAN+rVV10", "before_relaxation": {"source": "a calculated one from the Alexandria database", "space_group": "P-62m", "cell": {"a": 9.025, "c": 6.234}, "sites": [["Y", "3f", 0.2517, 0, 0], ["Y", "3g", 0.7477, 0, 0.5], ["Y", "4h", "1/3", "2/3", 0.2482], ["Sb", "3f", 0.6131, 0, 0], ["Te", "3g", 0.3859, 0, 0.5]]}}, "values": {"formation_energy_eV_per_atom": -1.126, "energy_above_hull_meV_per_atom": 39, "cohesive_energy_eV_per_atom": 4.83, "band_gap_eV": 0.0, "states_at_fermi_level_per_eV_per_atom": 0.47, "unenhanced_sommerfeld_coefficient_mJ_per_K2_per_mol_of_atoms": 1.1, "density_g_per_cm3": 6.26, "volume_Å3_per_atom": 27.13, "magnetic_order": "antiferromagnetic", "kind_of_order_is_decided_in_this_method": true, "net_moment_μB_per_formula_unit": 0.0, "formation_energy_with_spin_orbit_eV_per_atom": -1.122, "band_gap_with_spin_orbit_eV": 0.0, "states_at_fermi_level_with_spin_orbit_per_eV_per_atom": 0.47, "dimensions_of_bonding": 3, "is_polar": false, "nearest_neighbours_Å": {"Y–Te": 3.04, "Y–Sb": 3.05, "Y–Y": 3.08}, "neighbours": {"Y1": "3 Sb (2 at 3.05 and 1 at 3.26 Å), 2 Te at 3.32 Å and 10 Y (4 at 3.76, 4 at 3.84 and 2 at 3.93 Å)", "Y2": "3 Te (2 at 3.04 and 1 at 3.27 Å), 2 Sb at 3.32 Å and 10 Y (4 at 3.76, 4 at 3.84 and 2 at 3.94 Å)", "Y3": "8 Y (1 at 3.08, 1 at 3.11 and 6 at 3.76 Å), 3 Sb at 3.19 Å and 3 Te at 3.20 Å", "Sb": "9 Y at 3.05 to 3.32 Å", "Te": "9 Y at 3.04 to 3.32 Å"}, "lowest_mixture_of_other_formulas": [{"formula": "Y6SbTe2", "space_group": "Pnma", "share_of_atoms": 0.675, "formation_energy_eV_per_atom": -1.059, "structure_is_by_analogy": true}, {"formula": "Y3Sb2Te", "space_group": "Immm", "share_of_atoms": 0.225, "formation_energy_eV_per_atom": -1.506, "structure_is_from": "OQMD"}, {"formula": "Y5Sb3", "space_group": "P6_3/mcm", "share_of_atoms": 0.1, "formation_energy_eV_per_atom": -1.117, "structure_is_from": "the Materials Project"}], "energy_above_that_mixture_meV_per_atom": 39}, "notes_on_the_results": {"notes": ["Through its 2 Te, Y1 shares corners with 16 Y (Y–Te–Y 70 to 138°). Through its 3 Te, Y2 shares edges with 4 Y, and corners with 16 Y (Y–Te–Y 74 to 141°). Through its 3 Te, Y3 shares a face with 1 Y, edges with 3 Y, and corners with 15 Y (Y–Te–Y 70 to 142°). That count leaves out Sb.", "The relaxed crystal is itself among the listed phases, one from Alexandria.", "DFT often gives a metal weak moments that the real one lacks, so this one's may not be real."]}, "run_times": {"relaxation_and_ground_state": ["The learned potential PET-MAD, first guess at the structure, which DFT may not use (16 atoms): 11 s on 4 vCPUs (Intel Xeon).", "r²SCAN+rVV10 single point, 2 runs (16 atoms): 19 s (175 k-points, light settings) and 41 s (36 k-points, spin-polarised) on 4 vCPUs (AMD EPYC).", "r²SCAN+rVV10 single point, 24 runs: from 15 s (16 atoms, 288 k-points) to 3.1 min (32 atoms, 144 k-points, spin-polarised, light settings) on 16 vCPUs (AMD EPYC), summing to 25 min.", "r²SCAN+rVV10 relaxation, 3 runs (spin-polarised): from 39 s (16 atoms, 150 k-points, 5 steps) to 93 s (32 atoms, 75 k-points, 5 steps) on 16 vCPUs (AMD EPYC), summing to 3.3 min.", "r²SCAN+rVV10 single point with band energies (32 atoms, 144 k-points, bands at 48 k-points, spin-polarised): 2.7 min on 16 vCPUs (AMD EPYC).", "r²SCAN+rVV10 single point with density of states (32 atoms, 48 k-points, 384-point k-mesh for the density of states, spin-polarised): 69 s on 16 vCPUs (AMD EPYC).", "r²SCAN+rVV10+SOC single point with density of states (32 atoms, 48 k-points, 384-point k-mesh for the density of states): 2.9 min on 16 vCPUs (AMD EPYC).", "Together these used 9.4 vCPU-hours."]}}